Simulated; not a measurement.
{"formula": "MgIr2Zn6", "space_group": "R-3m", "property": "Bader charges", "method": {"name": "r²SCAN, with Bader's analysis of the density", "program": "our DFT code", "known_error": "In our tests on over 100 crystals, our DFT code's and VASP's mean charges of an element differed by 0.01 e in the median, and by about 0.3 e at most, in perchlorates, where our DFT code's match a calculation with all the electrons."}, "notes": ["A Bader charge is not an oxidation state: in a salt it's usually smaller, and in an alloy it also counts how the atoms share the space.", "Our own script averages the atoms' charges, and gives any maximum of the density on a bond between two like atoms of a non-metal or metalloid to those atoms.", "Electrons between the atoms, as in an electride, count as an atom's unless the density has a maximum there.", "The values leave out spin–orbit coupling."], "structure": {"cell": {"a": 7.326, "c": 8.093}, "sites": [["Mg", "3a", 0, 0, 0], ["Ir", "6c", 0, 0, 0.3233], ["Zn", "18g", 0.3286, 0, 0.5]], "relaxed_in": "r²SCAN", "starting_structure": "a calculated one from the Alexandria database"}, "values": {"mean_charges_e": {"Mg": 1.59, "Ir": -1.18, "Zn": 0.13}, "mean_basin_volumes_Å3": {"Mg": 5.3, "Ir": 21.2, "Zn": 13.0}}, "ground_state": {"method": "r²SCAN", "program": "our DFT code", "energy_above_hull_meV_per_atom": 96, "magnetic_order": "none"}, "run_times": {"this_property": ["Our DFT code, r²SCAN single point with Bader charges (9 atoms, 864 k-points): 46 s on 4 vCPUs (Intel Xeon)."]}}